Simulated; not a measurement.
{"series": "The ions of LuFₙ, in the gas", "what_changes": "the number of F ligands, n", "about": "These values are gathered from the members' own records, and the series may have further members that aren't given here. A pair of members is compared in the methods that have both. The methods disagree on it if two put it in opposite orders, each by more than any stated margin, and it's otherwise too close to tell if one is within that margin. Signs are counted likewise. A percentage is null where the mean size is within the margin. Agreement between methods doesn't show that they're right.", "quantities": [{"quantity": "the vertical ionisation energy, in eV", "methods_and_checks": ["Single points in PySCF, in a triple-zeta basis with diffuse functions (quadruple zeta for CCSD(T)), on ωB97X-D3(BJ) structures, with a shared spin–orbit shift and, unless the value is vertical, zero-point energy. A member may never have been made. The check that follows covers only the members that are marked as within it. On 24 measured vertical ionisation energies of transition metals' compounds (d⁰ and d¹⁰ halides and oxides, metallocenes and two carbonyls), ωB97M-V is off by a mean of 0.22 eV (2.3%), which passes the limit of 5% that was set beforehand, as do its trends."], "members": [{"member": "LuF", "ωB97M-V": 7.31, "PBE0-D3(BJ)": 7.09, "r²SCAN-D4": 6.95, "B2GP-PLYP-D3(BJ)": 7.1, "CCSD(T)": 7.15}, {"member": "LuF2", "ωB97M-V": 7.02, "PBE0-D3(BJ)": 7.15, "r²SCAN-D4": 7.12, "B2GP-PLYP-D3(BJ)": 7.08, "CCSD(T)": 6.97}, {"member": "LuF3", "note": "ωB97M-V is 0.49 eV from CCSD(T) for this value, so the main value is unsure.", "ωB97M-V": 13.57, "PBE0-D3(BJ)": 12.99, "r²SCAN-D4": 12.34, "B2GP-PLYP-D3(BJ)": 13.67, "CCSD(T)": 14.06}], "agreement": {"margin": 0.05, "all methods": {"on_each_member's_sign": {"agree": 3, "disagree": 0}, "on_each_pair's_order": {"agree": 2, "disagree": 1}}, "PBE0-D3(BJ) against ωB97M-V": {"on_each_member's_sign": {"agree": 3, "disagree": 0}, "on_each_pair's_order": {"agree": 2, "disagree": 1}, "mean_difference": -0.223, "mean_absolute_difference_as_percent_of_the_mean_size": 3.3, "mean_absolute_difference_in_changes_between_members_as_percent_of_their_mean_size": 10.8}, "r²SCAN-D4 against ωB97M-V": {"on_each_member's_sign": {"agree": 3, "disagree": 0}, "on_each_pair's_order": {"agree": 2, "disagree": 1}, "mean_difference": -0.497, "mean_absolute_difference_as_percent_of_the_mean_size": 6.1, "mean_absolute_difference_in_changes_between_members_as_percent_of_their_mean_size": 20.3}, "B2GP-PLYP-D3(BJ) against ωB97M-V": {"on_each_member's_sign": {"agree": 3, "disagree": 0}, "on_each_pair's_order": {"agree": 2, "disagree": 0, "too_close_to_tell": 1}, "mean_difference": -0.0167, "mean_absolute_difference_as_percent_of_the_mean_size": 1.3, "mean_absolute_difference_in_changes_between_members_as_percent_of_their_mean_size": 4.7}, "CCSD(T) against ωB97M-V": {"on_each_member's_sign": {"agree": 3, "disagree": 0}, "on_each_pair's_order": {"agree": 3, "disagree": 0}, "mean_difference": 0.0933, "mean_absolute_difference_as_percent_of_the_mean_size": 2.5, "mean_absolute_difference_in_changes_between_members_as_percent_of_their_mean_size": 9.9}}}, {"quantity": "the adiabatic ionisation energy, in eV", "methods_and_checks": ["Single points in PySCF, in a triple-zeta basis with diffuse functions (quadruple zeta for CCSD(T)), on ωB97X-D3(BJ) structures, with a shared spin–orbit shift and, unless the value is vertical, zero-point energy. A member may never have been made. Each ion has the lowest form that any start reached. Other isomers weren't searched for, and may lie lower. The check that follows covers only the members that are marked as within it. On 23 measured adiabatic ionisation energies of transition metals' compounds (small oxides, carbonyls, Cp compounds and three monofluorides), ωB97M-V is off by a mean of 0.22 eV (2.9%), which passes the limit of 5% that was set beforehand, as do its trends."], "members": [{"member": "LuF", "ωB97M-V": 7.28, "PBE0-D3(BJ)": 7.04, "r²SCAN-D4": 6.9, "B2GP-PLYP-D3(BJ)": 7.08, "CCSD(T)": 7.14}, {"member": "LuF2", "ωB97M-V": 6.94, "PBE0-D3(BJ)": 7.04, "r²SCAN-D4": 6.99, "B2GP-PLYP-D3(BJ)": 7.02, "CCSD(T)": 6.94}, {"member": "LuF3", "ωB97M-V": 12.51, "PBE0-D3(BJ)": 12.33, "r²SCAN-D4": 12.13, "B2GP-PLYP-D3(BJ)": 12.7, "CCSD(T)": 12.79}], "agreement": {"margin": 0.05, "all methods": {"on_each_member's_sign": {"agree": 3, "disagree": 0}, "on_each_pair's_order": {"agree": 2, "disagree": 1}}, "PBE0-D3(BJ) against ωB97M-V": {"on_each_member's_sign": {"agree": 3, "disagree": 0}, "on_each_pair's_order": {"agree": 2, "disagree": 0, "too_close_to_tell": 1}, "mean_difference": -0.107, "mean_absolute_difference_as_percent_of_the_mean_size": 1.9, "mean_absolute_difference_in_changes_between_members_as_percent_of_their_mean_size": 6.1}, "r²SCAN-D4 against ωB97M-V": {"on_each_member's_sign": {"agree": 3, "disagree": 0}, "on_each_pair's_order": {"agree": 2, "disagree": 1}, "mean_difference": -0.237, "mean_absolute_difference_as_percent_of_the_mean_size": 3.0, "mean_absolute_difference_in_changes_between_members_as_percent_of_their_mean_size": 7.7}, "B2GP-PLYP-D3(BJ) against ωB97M-V": {"on_each_member's_sign": {"agree": 3, "disagree": 0}, "on_each_pair's_order": {"agree": 3, "disagree": 0}, "mean_difference": 0.0233, "mean_absolute_difference_as_percent_of_the_mean_size": 1.8, "mean_absolute_difference_in_changes_between_members_as_percent_of_their_mean_size": 7.0}, "CCSD(T) against ωB97M-V": {"on_each_member's_sign": {"agree": 3, "disagree": 0}, "on_each_pair's_order": {"agree": 3, "disagree": 0}, "mean_difference": 0.0467, "mean_absolute_difference_as_percent_of_the_mean_size": 1.6, "mean_absolute_difference_in_changes_between_members_as_percent_of_their_mean_size": 7.5}}}, {"quantity": "the adiabatic electron affinity, in eV", "methods_and_checks": ["Single points in PySCF, in a triple-zeta basis with diffuse functions (quadruple zeta for CCSD(T)), on ωB97X-D3(BJ) structures, with a shared spin–orbit shift and, unless the value is vertical, zero-point energy. A member may never have been made. Each ion has the lowest form that any start reached. Other isomers weren't searched for, and may lie lower. The check that follows covers only the members that are marked as within it. On 36 measured adiabatic electron affinities of transition metals' compounds (mostly oxides and carbonyls, with only two halides), ωB97M-V is off by a mean of 0.20 eV (9.8%), which passes the limit of 12% that was set beforehand, as do its trends."], "members": [{"member": "LuF", "note": "The lowest form found of LuF⁻ doesn't hold its electron in ωB97M-V."}, {"member": "LuF2", "ωB97M-V": 1.46, "PBE0-D3(BJ)": 1.32, "r²SCAN-D4": 1.22, "B2GP-PLYP-D3(BJ)": 1.36, "CCSD(T)": 1.53}, {"member": "LuF3", "ωB97M-V": 1.12, "PBE0-D3(BJ)": 1.27, "r²SCAN-D4": 1.29, "B2GP-PLYP-D3(BJ)": 1.22, "CCSD(T)": 1.23}], "agreement": {"margin": 0.05, "all methods": {"on_each_member's_sign": {"agree": 2, "disagree": 0}, "on_each_pair's_order": {"agree": 0, "disagree": 1}}, "PBE0-D3(BJ) against ωB97M-V": {"on_each_member's_sign": {"agree": 2, "disagree": 0}, "on_each_pair's_order": {"agree": 0, "disagree": 0, "too_close_to_tell": 1}, "mean_difference": 0.005, "mean_absolute_difference_as_percent_of_the_mean_size": 11.2, "mean_absolute_difference_in_changes_between_members_as_percent_of_their_mean_size": 85.3}, "r²SCAN-D4 against ωB97M-V": {"on_each_member's_sign": {"agree": 2, "disagree": 0}, "on_each_pair's_order": {"agree": 0, "disagree": 1}, "mean_difference": -0.035, "mean_absolute_difference_as_percent_of_the_mean_size": 15.9, "mean_absolute_difference_in_changes_between_members_as_percent_of_their_mean_size": 120.6}, "B2GP-PLYP-D3(BJ) against ωB97M-V": {"on_each_member's_sign": {"agree": 2, "disagree": 0}, "on_each_pair's_order": {"agree": 1, "disagree": 0}, "mean_difference": 0.0, "mean_absolute_difference_as_percent_of_the_mean_size": 7.8, "mean_absolute_difference_in_changes_between_members_as_percent_of_their_mean_size": 58.8}, "CCSD(T) against ωB97M-V": {"on_each_member's_sign": {"agree": 2, "disagree": 0}, "on_each_pair's_order": {"agree": 1, "disagree": 0}, "mean_difference": 0.09, "mean_absolute_difference_as_percent_of_the_mean_size": 7.0, "mean_absolute_difference_in_changes_between_members_as_percent_of_their_mean_size": 11.8}}}, {"quantity": "the peak of the total cross section for ionisation by electrons, in Å²", "methods_and_checks": ["The binary-encounter-Bethe (BEB) model, on PySCF's Hartree–Fock orbitals with its threshold moved to DFT's ionisation energy, or on G₀W₀'s levels from ωB97X-D3(BJ). Both have core potentials beyond Ne. On 1 measured peak cross section of a transition metal's compound, BEB on Hartree–Fock's levels is off by 0.30 Å² (2.0%), but that is too few to judge."], "members": [{"member": "LuF", "BEB on Hartree–Fock's levels": 5.61, "BEB on G₀W₀'s levels": 6.35}, {"member": "LuF2", "BEB on Hartree–Fock's levels": 5.91, "BEB on G₀W₀'s levels": 6.88}, {"member": "LuF3", "BEB on Hartree–Fock's levels": 6.64, "BEB on G₀W₀'s levels": 7.62}], "agreement": {"BEB on G₀W₀'s levels against BEB on Hartree–Fock's levels": {"on_each_member's_sign": {"agree": 3, "disagree": 0}, "on_each_pair's_order": {"agree": 3, "disagree": 0}, "mean_difference": 0.897, "mean_absolute_difference_as_percent_of_the_mean_size": 14.8, "mean_absolute_difference_in_changes_between_members_as_percent_of_their_mean_size": 23.3}}}, {"quantity": "the mean static electronic polarisability, in Å³", "methods_and_checks": ["ωB97M-V without its VV10 term, in PySCF, with all electrons in x2c-TZVPPall and diffuse functions. The polarisability is the electronic part alone, from the dipole in small static fields. The check that follows covers only the members that are marked as within it. On 16 measured polarisabilities (of hydrides, halides, three metallocenes and OsO4), ωB97M-V is off by a mean of 0.31 Å³ (3.6%), which passes the limit of 6% that was set beforehand, as do its trends."], "members": [{"member": "LuF", "ωB97M-V": 14.1}, {"member": "LuF2", "ωB97M-V": 11.2}, {"member": "LuF3", "ωB97M-V": 4.38}]}]}